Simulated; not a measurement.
{"formula": "Cs2Sb3O(PO4)3", "space_group": "P-1", "property": "relaxed structure and formation energy", "method": {"name": "r²SCAN", "program": "dft", "known_error": "On oxides and halides in our tests, it missed measured formation enthalpies by 0.07 eV per atom and volumes by 1% on average. Its competing phases and elements may have used any of our builds. Put on one zero, their energies agreed within 0.13 meV per atom in nine of ten, but about one magnetic run in fifty ended in another state."}, "notes": ["A learned potential took the relaxation's first steps, and DFT finished it. No distortion of lower symmetry was looked for, except any that an order of spins or orbitals brings, so the crystal may be unstable against one.", "The values with spin–orbit coupling rest on a further run, with no atom moved. All the others leave it out.", "The hull is built from a list of measured and predicted phases of these elements, in the same method. Most of those were relaxed by a learned potential and then loosely by DFT, which in a few left the potential's cell as it was.", "A label such as Cs1 counts that element's sites, in the structure's order.", "The formation energy is relative to bcc Cs, rhombohedral Sb, black P (measured enthalpies usually start from red P or else from white P, which lies higher) and O₂ molecules.", "Our list of phases has no other structure of this formula, so none was compared.", "The gap in r²SCAN is typically 20 to 30% too narrow, by our tests."], "values": {"formation_energy_eV_per_atom": -2.115, "energy_above_hull_meV_per_atom": 0, "cohesive_energy_eV_per_atom": 4.79, "band_gap_eV": 4.31, "gap_is_direct": false, "least_direct_gap_eV": 4.37, "density_g_per_cm3": 4.21, "volume_Å3_per_atom": 17.53, "magnetic_order": "none", "formation_energy_with_spin_orbit_eV_per_atom": -2.11, "band_gap_with_spin_orbit_eV": 4.28, "least_direct_gap_with_spin_orbit_eV": 4.33, "dimensions_of_bonding": 3, "is_polar": false, "nearest_neighbours_Å": {"P–O": 1.5, "Sb–O": 1.96, "Cs–O": 3.01}, "neighbours": {"Cs1": "10 O at 3.01 to 3.65 Å [1 more O at 4.20 Å]", "Cs2": "10 O at 3.09 to 3.86 Å [4 more O at 4.39 to 4.43 Å]", "Sb1": "4 O (3 at 1.97 to 2.06 and 1 at 2.63 Å) [SbO₃ trigonal pyramid; 1 more O at 2.96 Å]", "Sb2": "5 O (4 at 2.01 to 2.24 and 1 at 2.82 Å) [1 more O at 2.99 Å]", "Sb3": "5 O (3 at 1.96 to 2.14 and 2 at 2.40 to 2.43 Å)", "P1, P2 and P3": "4 O at 1.50 to 1.59 Å", "O1 and O12": "1 P at 1.55 to 1.57 Å, 1 Sb at 2.06 to 2.09 Å (P–O–Sb 128 to 134°) and 2 Cs at 3.25 to 3.28 Å", "O2, O5, O9 and O11": "1 P at 1.53 to 1.59 Å, 1 Sb at 2.01 to 2.24 Å (P–O–Sb 111 to 134°) and 1 Cs at 3.02 to 3.37 Å", "O3": "1 P at 1.57 Å, 1 Sb at 2.01 Å (P–O–Sb 133°) and 2 Cs at 3.64 and 3.86 Å", "O4": "1 P at 1.51 Å, 1 Sb at 2.82 Å and 3 Cs (1 at 3.01, 1 at 3.14 and 1 at 3.44 Å)", "O6": "1 P at 1.50 Å and 1 Cs at 3.30 Å", "O7": "2 Sb at 1.96 and 1.97 Å (122° apart) and 2 Cs at 3.09 and 3.65 Å", "O8": "1 P at 1.53 Å and 2 Sb at 2.43 and 2.63 Å", "O10": "1 P at 1.52 Å, 1 Sb at 2.40 Å (P–O–Sb 128°) and 2 Cs at 3.03 and 3.19 Å", "O13": "1 P at 1.55 Å and 1 Sb at 2.14 Å (P–O–Sb 134°)"}, "shortest_distances_of_other_pairs_Å": {"Sb–P": 2.98, "Sb–Sb": 3.44, "Cs–P": 3.77}, "lowest_mixture_of_other_formulas": [{"formula": "CsPO3", "space_group": "P2_1/c", "share_of_atoms": 0.476, "formation_energy_eV_per_atom": -2.452, "structure_is_from": "the Materials Project"}, {"formula": "SbPO4", "space_group": "P2_1/m", "share_of_atoms": 0.286, "formation_energy_eV_per_atom": -2.025, "structure_is_from": "the Materials Project"}, {"formula": "Sb2O3", "space_group": "Fd-3m", "share_of_atoms": 0.238, "formation_energy_eV_per_atom": -1.406, "structure_is_from": "the Materials Project"}], "energy_above_that_mixture_meV_per_atom": -34}, "measured": ["Measured at 302 K: a = 7.290 Å, b = 9.658 Å, c = 11.588 Å, α = 98.75°, β = 104.71° and γ = 109.28° (Hu et al., Dalton Transactions, 2024; COD 7715034). The relaxed volume is 2.3% larger. In the measured cell, the relaxed fractional coordinates put every atom within 0.06 Å of its measured place.", "Measured: volume 17.13 Å³/atom (302 K, diffraction)."], "structure": {"cell": {"a": 7.362, "b": 9.693, "c": 11.698, "alpha": 98.72, "beta": 105.05, "gamma": 109.04}, "sites": [["Cs", "2i", 0.0213, 0.1328, 0.2084], ["Cs", "2i", 0.3687, 0.6242, 0.5828], ["Sb", "2i", 0.0715, 0.4047, 0.8105], ["Sb", "2i", 0.3723, 0.1243, 0.6326], ["Sb", "2i", 0.4902, 0.7339, 0.9571], ["P", "2i", 0.0232, 0.2163, 0.5406], ["P", "2i", 0.3317, 0.5321, 0.1659], ["P", "2i", 0.3928, 0.9531, 0.1454], ["O", "2i", 0.0107, 0.3534, 0.6237], ["O", "2i", 0.0937, 0.1192, 0.6267], ["O", "2i", 0.1693, 0.535, 0.23], ["O", "2i", 0.1821, 0.2711, 0.4804], ["O", "2i", 0.193, 0.8765, 0.5479], ["O", "2i", 0.2457, 0.8886, 0.2095], ["O", "2i", 0.2469, 0.6104, 0.8159], ["O", "2i", 0.2675, 0.5621, 0.0398], ["O", "2i", 0.3329, 0.8695, 0.0092], ["O", "2i", 0.3493, 0.3797, 0.1606], ["O", "2i", 0.3947, 0.0532, 0.7867], ["O", "2i", 0.4295, 0.1218, 0.1533], ["O", "2i", 0.4612, 0.3428, 0.7514]], "relaxed_in": "r²SCAN", "before_relaxation": {"source": "a measured one from the Crystallography Open Database", "space_group": "P-1", "cell": {"a": 7.29, "b": 9.658, "c": 11.588, "alpha": 98.75, "beta": 104.71, "gamma": 109.28}, "sites": [["Cs", "2i", 0.0145, 0.1317, 0.2068], ["Cs", "2i", 0.3697, 0.6252, 0.5806], ["Sb", "2i", 0.0745, 0.4046, 0.8116], ["Sb", "2i", 0.3746, 0.127, 0.6308], ["Sb", "2i", 0.4931, 0.7365, 0.9569], ["P", "2i", 0.0213, 0.2157, 0.5404], ["P", "2i", 0.3305, 0.5299, 0.1666], ["P", "2i", 0.3888, 0.9509, 0.1466], ["O", "2i", 0.0122, 0.3537, 0.6243], ["O", "2i", 0.0956, 0.1201, 0.6266], ["O", "2i", 0.1652, 0.5346, 0.2288], ["O", "2i", 0.1786, 0.2691, 0.4781], ["O", "2i", 0.1966, 0.8787, 0.5461], ["O", "2i", 0.2395, 0.8857, 0.2102], ["O", "2i", 0.2501, 0.6113, 0.8164], ["O", "2i", 0.271, 0.56, 0.0407], ["O", "2i", 0.3314, 0.8679, 0.0102], ["O", "2i", 0.3442, 0.3769, 0.162], ["O", "2i", 0.3997, 0.0571, 0.7853], ["O", "2i", 0.429, 0.1199, 0.1557], ["O", "2i", 0.4629, 0.3464, 0.7497]]}}, "notes_on_the_results": {"notes": ["Through its 4 O, Sb1 shares an edge with 1 Sb, and corners with 3 P. Through its 5 O, Sb2 shares an edge with 1 P, and corners with 3 P. Through its 5 O, Sb3 shares an edge with 1 Sb, and corners with 4 P. Through its 4 O, P1 shares an edge with 1 Sb, and corners with 2 Sb. Through its 4 O, P2 shares corners with 5 Sb. Through its 4 O, P3 shares corners with 3 Sb. That count leaves out Cs.", "The relaxed crystal is itself among the listed phases, and the Materials Project or the COD lists a sample in its space group.", "No moments survive from a start with parallel spins.", "The band gap is indirect, from Γ to a point near k = (0.33, −0.25, 0.28). The least direct gap lies at a point near k = (0.3, −0.27, 0.35). Here k is in the reciprocal axes of the conventional cell."]}, "run_times": {"relaxation_and_ground_state": ["The learned potential PET-MAD, first guess at the structure, which DFT may not use (42 atoms): 39 s on 4 vCPUs (AMD EPYC).", "r²SCAN single point, 3 runs (42 atoms): from 10 s (12 k-points) to 28 s (60 k-points) on 16 vCPUs (AMD EPYC), summing to 59 s.", "r²SCAN relaxation (42 atoms, 18 k-points, 9 steps): 35 s on 16 vCPUs (AMD EPYC).", "r²SCAN single point with band energies, 2 runs (42 atoms, 18 k-points): 32 s (bands at 38 k-points) and 49 s (bands at 67 k-points) on 16 vCPUs (AMD EPYC).", "r²SCAN+SOC single point with band energies (42 atoms, 12 k-points, bands at 14 k-points): 41 s on 16 vCPUs (AMD EPYC).", "Together these used 60 vCPU-minutes."]}}